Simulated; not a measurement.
{"formula": "Sr2Bi2O2Se3", "space_group": "C2/m", "property": "band gap's change with temperature", "method": {"name": "the non-adiabatic theory of Allen, Heine and Cardona, with r²SCAN's electrons and harmonic phonons from displaced atoms in a supercell", "program": "VASP 6.6.1, with our DFT code for the Born charges and the electronic permittivity; UPET 0.3.1 for the learned potentials; phonopy 4.13.0 to test the phonons; and our own scripts for the force constants, the longest polar waves and Fröhlich's estimate", "known_error": "In our tests on tetrahedral group IV, III–V and II–VI semiconductors, 12 slopes near 300 K were typically 12% off measurement, mostly too gentle, and 15 zero-point shifts 40% off (most against the values in Miglio et al., arXiv:2011.12765), mostly too large in size, but other crystals may err far more: in LiH the method missed nearly all of the gap's measured fall from 0 to 300 K."}, "notes": ["The phonons were calculated in one supercell, of 72 atoms and with one wave vector for its electrons, and interpolated to a mesh of 20×20×8, with a correction for longer polar waves.", "A broadening of the levels by 20 meV leaves the polar phonons' part of the slope unsure by about 20%, and usually too steep.", "With Bi, spin–orbit coupling can change an edge and its shift.", "Each shift, and each change of the cell, is from the static crystal, whose atoms are at rest. A band edge's shift is positive upward in energy. The edges' wave vectors are the ground state's, and a real or warm crystal may order its valleys otherwise. Excitons, spin–orbit coupling and the phonons' anharmonicity are left out.", "Fröhlich's binding, αħω, is what the field of the polar phonons alone would give a carrier at its band edge, and is only for comparison. Its mass is the square of the mean of √m over directions and over the edge's bands, a polar phonon's energy from the edge.", "A band edge's k is in the reciprocal vectors of the cell that is given.", "The remaining notes are on the crystal's structure and ground state.", "Without spin–orbit coupling, the gap in r²SCAN of a compound of Pb, Bi or Po can be far wider than the real one, as it is in PbTe and Bi₂Te₃.", "With spin–orbit coupling a gap in r²SCAN is usually too narrow, so it needn't be nearer the real one than the gap without."], "caution": "Some of these results are doubtful; see the notes after them.", "values": {"slope_at_300_K_meV_per_K": null, "zero_point_shift_meV": null, "shift_at_300_K_meV": null}, "structure": {"cell": {"a": 13.566, "b": 4.101, "c": 9.581, "beta": 123.17}, "sites": [["Sr", "4i", 0.1069, 0, 0.3977], ["Bi", "4i", 0.3086, 0, 0.8624], ["O", "4i", 0.3126, 0, 0.6479], ["Se", "2a", 0, 0, 0], ["Se", "4i", 0.3714, 0, 0.2858]], "relaxed_in": "r²SCAN", "starting_structure": "a measured one from the Crystallography Open Database"}, "ground_state": {"method": "r²SCAN", "program": "our DFT code", "energy_above_hull_meV_per_atom": 0, "band_gap_eV": 1.48, "band_gap_with_spin_orbit_eV": 1.03, "magnetic_order": "none"}, "notes_on_the_results": {"notes": ["No value is given.", "In r²SCAN a phonon branch is imaginary or nearly so between the wave vectors that were calculated.", "Either the crystal is close to a distortion or the interpolation fails, and harmonic averages can't be trusted.", "The run's numbers follow all the same, and may be far off.", "At a fixed lattice, zero-point motion moves the valence edge (at the zone-boundary point k = (1, 0, 0)) by +39 meV and the conduction edge (at Γ) by −56, and so the gap by −96.", "At 300 K these are +58, −124 and −182 meV.", "For comparison, the long-range field of polar phonons alone would bind a hole by 41 meV (α = 1.7, with ⟨√m⟩² = 0.52 electron masses), and an electron by 40 meV (α = 1.6, with ⟨√m⟩² = 0.47 electron masses).", "That is Fröhlich's αħω, with ε∞ = 8.4, ε₀ = 41.5 and a mean polar phonon of 24 meV.", "The phonons' mean energy is 21 meV.", "The atoms' root mean square displacements along one axis at 0 and 300 K are, in pm: O 5.9 and 10.9; Se 4.9 and 13.4; Sr 4.4 and 11.1; Bi 3.6 and 12.1.", "The crystal distorts, or has imaginary modes at rest or under a slight strain, in the learned potential PET-OMAD, which relaxes the structure in place of DFT.", "The thermal expansion is left out, since in the learned potential PET-MAD, which relaxes the structure in place of DFT, the crystal's phonons, averaged over its pulls and pushes, have an imaginary mode of 38i cm⁻¹.", "It may be unstable, or turn so under a slight strain, but a potential can also invent such a mode.", "Without the expansion there are no totals.", "At a fixed lattice, the gap changes by −0.399 meV/K near 300 K.", "None of these shifts is settled.", "Halving that mesh moves the shifts at 0 and 300 K by 22 and 4 meV, and the slope by 0.08 meV/K, so they are rough.", "Some phonons come out imaginary or next to zero from the interpolation, and the imaginary ones are left out.", "A second run, in a wider supercell, could outlast the 20 hours that a run is given here.", "In VASP's runs for the vibrations, the gap between the wave vectors of the ground state's edges is 1.48 eV before any shift.", "The remaining notes are on the crystal's structure and ground state.", "The crystal's relaxation began in space group P2_1/c with 18 atoms in the primitive cell, and ended within 0.03 Å of the higher symmetry of space group C2/m."]}, "run_times": {"this_property": ["Our DFT code, r²SCAN single point (9 atoms, 81 k-points): 9 s on 4 vCPUs (AMD EPYC).", "Our DFT code, r²SCAN DFPT permittivity and Born charges with their ground state (9 atoms, 81 k-points, 375-point k-mesh for the density and further k-points of its own for the field's response): 2.3 min on 16 vCPUs (AMD EPYC).", "The learned potential PET-OMAD, relaxation, and quasi-harmonic phonons in supercells (9-atom unit cell): 1.9 min on 4 vCPUs (AMD EPYC).", "The learned potential PET-MAD, relaxation, and quasi-harmonic phonons in supercells (9-atom unit cell): 95 s on 4 vCPUs (Intel Xeon).", "Our DFT code, r²SCAN single point with band energies, 5 runs (9 atoms, 48 k-points): from 10 s (bands at 15 k-points) to 13 s (bands at 35 k-points) on 4 vCPUs (AMD EPYC), summing to 55 s."]}}